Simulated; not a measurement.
{"formula": "MoCo3Al2", "space_group": "P4/mmm", "property": "optical response and colour of a metal", "method": {"name": "r²SCAN", "program": "dft", "known_error": "In our tests on 21 metals, its reflectance near 633 nm missed the measured one by 4 percentage points in the median, but by 19 to 28 in copper, TiN and AuAl₂, and in an earlier test by 38 in VN."}, "notes": ["The spectrum is that of independent particles, without local fields or spin–orbit coupling. The free electrons' damping isn't calculated, but taken as 0.1 eV. The transitions between bands are smeared by 0.1 eV, and their lifetimes, which would smooth peaks and dips, are left out.", "A reflectance is a flat surface's at normal incidence, and the colour is that of its mirror reflection in daylight. They and ε are means over polarisations. The film is free-standing and has that mean ε, and the sunlight is AM1.5G. The sphere is far smaller than the wavelength, and a value for a range is a mean over photon energy.", "These are the figures of the magnetic order that is given, and can change much with that order. The plasma energy and colour can be far off if the moments are false.", "The lowest plasmon is taken as the first energy at which ε₁ rises through zero with an ε₂ under 2, or under 5 if that zero is sharp. The strongest peak of energy loss can lie far higher. Over 8 eV ε₁ often grazes zero, so the plasmon can be many eV wide, and another zero could have counted. Its energy hasn't been tested against measurement.", "The remaining notes are on the crystal's structure and ground state.", "r²SCAN puts the magnetic metals Cr, Fe and Co too low in energy beside many of their compounds, so one that has been made can seem unstable, most of all where that element is among its competing phases.", "r²SCAN can give a metal moments that are too large, or that the real one lacks, and can choose the wrong order."], "structure": {"cell": {"a": 2.78, "c": 9.361}, "sites": [["Mo", "1a", 0, 0, 0], ["Co", "1d", 0.5, 0.5, 0.5], ["Co", "2h", 0.5, 0.5, 0.1833], ["Al", "2g", 0, 0, 0.3452]], "relaxed_in": "r²SCAN", "starting_structure": "a calculated one from the Alexandria database"}, "values": {"unscreened_plasma_energy_of_free_electrons_eV": 4.12, "least_unscreened_plasma_energy_over_polarisations_eV": 3.17, "polarisation_of_plasmon_and_onset": "across c", "lowest_plasmon_eV": 20.91, "interband_onset_eV": null, "reflectance_percent": {"450 nm": 49, "550 nm": 51, "633 nm": 52, "650 nm": 53}, "permittivity_at_633_nm": {"ε1": 2.4, "ε2": 21}, "interband_ε2": {"0.5 eV": 37, "0.75 eV": 38, "1 eV": 35, "1.25 eV": 26, "1.5 eV": 28, "2 eV": 20, "3 eV": 18, "5 eV": 11}, "colour_CIELAB": {"L*": 77, "a*": -2, "b*": 1, "C*": 2}, "sunlight_absorbed_by_an_opaque_piece_percent": 44, "daylight_through_a_10_nm_film_percent": 22, "width_of_hyperbolic_range_eV": 0.0, "absorption_of_a_small_sphere_in_water_um2_per_um3": {"400 to 700 nm": 12, "700 to 1350 nm": 4.8}, "mean_interband_ε2_from_800_to_2500_nm": 33}, "ground_state": {"method": "r²SCAN", "program": "dft", "energy_above_hull_meV_per_atom": 43, "magnetic_order": "antiferromagnetic"}, "notes_on_the_results": {"notes": ["The free electrons' plasma energy is 4.12 eV (4.5 across c and 3.2 along c). The plasmon is given for light polarised across c, where the crystal conducts best. That polarisation's ε₁ first rises through zero at 0.92 eV, but with an ε₂ of 34 that is too damped to count as a plasmon. The lowest zero that is sharp, or has little loss, is the plasmon at 20.91 eV.", "For light polarised across c, the ε₂ of the transitions between bands is already over 1 at 0.3 eV, the lowest energy that is looked at, so no onset is given. A clear window, in which it stays under 1 just above the plasmon, is looked for only where the plasmon lies under 5 eV.", "At 633 nm, depending on the polarisation, it reflects 54% across c and 48% along c, a contrast of 6 points.", "The absorption of a small sphere of it in water has no strong, clear peak between 0.5 and 5 eV, but rises to 44 μm² per μm³ by 5 eV. The sphere's plasmon needs ε₁ near −3.5 and a small ε₂.", "From 3.16 eV to 3.88 eV, ε₁ is negative for one polarisation and positive for another, and that is the widest of several such stretches. But to count as hyperbolic it has to be larger in size than ε₂ in both, and no such range is 0.05 eV wide. Within that stretch it comes nearest at 3.80 eV, where ε is 0.79 + 15i across c and −2.8 + 14i along c."]}, "run_times": {"this_property": ["r²SCAN single point with independent-particle optics (12 atoms, 784 k-points, 392-point k-mesh for the optics, 160 bands, k·p interpolation between the k-points, spin-polarised): 64 s on 16 vCPUs (AMD EPYC)."]}}